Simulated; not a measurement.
{"formula": "K2CaNpSe4", "space_group": "P2/m", "property": "magnetic ground state among collinear orders", "method": {"name": "r²SCAN+rVV10", "program": "dft", "known_error": "On compounds of Ce, Yb and the actinides in our tests, it told rightly whether a magnet has a net moment or is an antiferromagnet in 29 of 41, and gave moments to 30 of 43 that have no magnetic order."}, "notes": ["The moments are spins alone, and a site's is that within a sphere whose radius is about 0.4 of its atom's shortest bond.", "A label such as Se1 counts that element's sites, in the structure's order.", "A partly filled 5f shell has several states in r²SCAN, and a calculation can end in one that is up to 0.1 eV per atom above the lowest, with another gap and another ranking of the magnetic orders.", "The moments on neptunium are the spins alone, without the orbital moment, which opposes the spin and is usually as large or larger. The real moments on neptunium, and their order, may be quite different, or they may vanish.", "r²SCAN puts the filled 5f levels of neptunium too high and the empty ones too low, so the real gap may be much wider than r²SCAN's."], "caution": "Some of these results are doubtful; see the notes after them.", "values": {"magnetic_order": "ferromagnetic", "kind_of_order_is_decided_in_this_method": false, "net_moment_μB_per_formula_unit": 3.0, "magnetisation_T": 0.15, "site_moments_μB": {"Np": 3.06, "Se1": -0.05, "Se2": -0.06}, "list_of_orders": [{"order": "spins opposed in all of the Np–Np pairs at 4.26 Å, none at 7.31 Å and all at 7.90 Å", "energy_meV_per_magnetic_atom": -138}, {"order": "spins opposed in all of the Np–Np pairs at 4.26 Å, none at 7.31 Å and none at 7.90 Å", "energy_meV_per_magnetic_atom": -137}, {"order": "spins opposed in all of the Np–Np pairs at 4.26 Å, all at 7.31 Å and none at 7.90 Å", "energy_meV_per_magnetic_atom": -137}, {"order": "spins opposed in all of the Np–Np pairs at 4.26 Å, all at 7.31 Å and all at 7.90 Å", "energy_meV_per_magnetic_atom": -136}, {"order": "parallel spins", "energy_meV_per_magnetic_atom": 0}]}, "structure": {"cell": {"a": 7.314, "b": 4.262, "c": 7.898, "beta": 107.84}, "sites": [["K", "1a", 0, 0, 0], ["K", "1e", 0.5, 0.5, 0], ["Ca", "1f", 0, 0.5, 0.5], ["Np", "1g", 0.5, 0, 0.5], ["Se", "2m", 0.251, 0, 0.7074], ["Se", "2n", 0.2737, 0.5, 0.2922]], "relaxed_in": "r²SCAN+rVV10", "starting_structure": "a calculated one from the Alexandria database"}, "ground_state": {"method": "r²SCAN+rVV10", "program": "dft", "energy_above_hull_meV_per_atom": 0}, "notes_on_the_results": {"notes": ["By their coarse meshes of k-points, the list's energies can be several meV off.", "The magnetic order is undecided, since the states that were compared may fill their orbitals differently. The values are for the one that ends lowest.", "This is the lowest state found from eight collinear starts. The list's distances and energies, per Np, are from rougher runs with fewer k-points, on the structure relaxed from parallel spins. With the two compared states relaxed and with the full k-points, the best other state lies 3.0 meV per Np higher. The list leaves out further states, from −0.2 up.", "The rougher runs and the final ones disagree by far more than their k-points explain, so they probably reached different fillings of the orbitals. So the differences from parallel spins in the list aren't couplings of the spins, and the order is in doubt.", "Its bands and formation energy have no values with spin–orbit coupling, since the further runs for that didn't find the crystal's gap again, even without the coupling.", "The sizes of their spin moments in μB with the coupling, and in brackets without it, are: Np 2.89 (3.05), net 2.88 (3.00) per formula unit."]}}